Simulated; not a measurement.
{"formula": "UO3", "space_group": "P2_1/m", "property": "relaxed structure and ground state", "method": {"name": "r²SCAN", "program": "dft", "spin_orbit_shift_from": {"band gap": "r²SCAN+SOC", "formation energy": "r²SCAN+SOC"}, "in_general": "The crystal is relaxed with density functional theory in a plane-wave PAW code, using r²SCAN, a meta-GGA functional, with spin. DFT starts from a learned potential's guess (PET-MAD or PET-OMat) where that lies near the starting structure, and from the starting structure too where the guess goes far. A few collinear magnetic orders are tried wherever a moment survives, and the relaxation keeps the starting symmetry unless such an order lowers it. All this is at 0 K, for perfectly ordered crystals, without zero-point energy, spin–orbit coupling, a Hubbard U or long-range dispersion forces."}, "notes": ["Uranium has no stable isotope, so this crystal is radioactive."], "caution": "Some of these results are doubtful; see the notes after them.", "structure": {"cell": {"a": 4.096, "b": 14.181, "c": 10.64, "beta": 92.75}, "sites": [["U", "2a", 0, 0, 0], ["U", "2e", 0.0629, 0.25, 0.3117], ["U", "2e", 0.2139, 0.25, 0.8076], ["U", "4f", 0.4444, 0.5196, 0.694], ["O", "2d", 0.5, 0, 0.5], ["O", "2e", 0.0425, 0.25, 0.1453], ["O", "2e", 0.0938, 0.25, 0.477], ["O", "2e", 0.5349, 0.25, 0.9247], ["O", "2e", 0.8563, 0.25, 0.7071], ["O", "4f", 0.0009, 0.1157, 0.9275], ["O", "4f", 0.0512, 0.0494, 0.2687], ["O", "4f", 0.3821, 0.1154, 0.7137], ["O", "4f", 0.4394, 0.6605, 0.6767], ["O", "4f", 0.4738, 0.5289, 0.8928]], "relaxed_in": "r²SCAN", "starting_structure": "a calculated one from the Materials Project", "before_relaxation": {"space_group": "P2_1", "cell": {"a": 4.075, "b": 14.51, "c": 10.486, "beta": 97.48}, "sites": [["U", "2a", 0.0026, 0, 0.0014], ["U", "2a", 0.1602, 0.2358, 0.343], ["U", "2a", 0.2017, 0.252, 0.8015], ["U", "2a", 0.3447, 0.516, 0.6656], ["U", "2a", 0.3854, 0.9759, 0.6992], ["O", "2a", 0.0043, 0.3843, 0.9243], ["O", "2a", 0.0177, 0.1187, 0.939], ["O", "2a", 0.0927, 0.455, 0.2278], ["O", "2a", 0.0971, 0.2404, 0.1706], ["O", "2a", 0.1527, 0.0534, 0.3279], ["O", "2a", 0.1982, 0.7441, 0.2976], ["O", "2a", 0.2248, 0.2359, 0.516], ["O", "2a", 0.2964, 0.496, 0.472], ["O", "2a", 0.3094, 0.3791, 0.7009], ["O", "2a", 0.3385, 0.6628, 0.6505], ["O", "2a", 0.3519, 0.1046, 0.7177], ["O", "2a", 0.3561, 0.8448, 0.6577], ["O", "2a", 0.4229, 0.5304, 0.8604], ["O", "2a", 0.4525, 0.7546, 0.0733], ["O", "2a", 0.4613, 0.9755, 0.9102]]}}, "values": {"volume_Å3_per_atom": 15.43, "density_g_per_cm3": 7.69, "formation_energy_eV_per_atom": -3.165, "cohesive_energy_eV_per_atom": 6.66, "band_gap_eV": 1.74, "least_direct_gap_eV": 1.74, "formation_energy_with_spin_orbit_eV_per_atom": -3.201, "band_gap_with_spin_orbit_eV": 1.35, "magnetic_order": "none"}, "notes_on_the_results": {"notes": ["Relaxed UO₃: space group P2_1/m, 40 atoms in the primitive cell, 15.43 Å³ per atom, 7.69 g/cm³", "The crystal began in space group P2_1 with 40 atoms in the primitive cell, and ended within 0.03 Å of this higher symmetry.", "Neighbours: U1 and U2 have 8 O (2 at 1.76 to 1.81, 4 at 2.33 to 2.43 and 2 at 2.88 to 2.94 Å, the nearest two 179 to 180° apart). U3 has 6 O (2 at 1.77, 2 at 2.28 and 2 at 2.47 Å, the nearest two 172° apart) [1 more O at 2.89 Å]. U4 has 6 O at 1.94 to 2.13 Å [UO₆ octahedron, angles 78 to 111°]. O1 has 2 U at 2.11 Å (180° apart). O2, O3, O4 and O5 have 1 U at 1.76 to 1.77 Å. O6 and O8 have 2 U (1 at 1.81 to 1.94 and 1 at 2.28 to 2.47 Å) (157° apart). O7 has 4 U (2 at 2.13, 1 at 2.88 and 1 at 2.94 Å, the nearest two 148° apart). O9 has 3 U (1 at 2.01, 1 at 2.40 and 1 at 2.43 Å). O10 has 3 U (1 at 2.12, 1 at 2.33 and 1 at 2.42 Å). The shortest U–U distance is 3.82 Å.", "DFT ends in this structure both from the starting structure and from a learned potential's guess.", "Formation energy: −3.165 eV per atom, from α-U (space group Cmcm) and O₂ molecules.", "Cohesive energy: 6.66 eV per atom, from free atoms. The elements' own are U 5.46, O 2.84. U's measured enthalpy of sublimation is 5.5 eV (the OECD NEA's Chemical Thermodynamics). The method's error in an element's own can carry over to a compound's. The calculated values leave out spin–orbit coupling, which raises the cohesive energy of this crystal by 0.04 eV per atom, to 6.70. That estimate combines the change in its formation energy with those in the elements' own cohesive energies.", "Magnetism: no moments survive from a start with parallel spins.", "Band gap (r²SCAN): 1.74 eV, direct, at Γ. The conduction bands are as low at the zone-boundary point k = (0, 0, 0.5), to within 0.01 eV. Here k is in the reciprocal axes of the conventional cell.", "Band gap in r²SCAN, with spin–orbit coupling: 1.35 eV, against 1.74 eV without it. The edges weren't searched for, so the gap with it may be narrower. With it the gap is direct, or nearly so.", "In r²SCAN the coupling lowers the formation energy by 0.036 eV per atom, to −3.201."], "on_the_method": {"caveats": ["The edges weren't searched for, so the gap with spin–orbit coupling may be narrower. With it the gap is direct, or nearly so."]}}, "run_times": {"this_calculation": ["The learned potential PET-OMat, first guess at the structure, which DFT may not use (40 atoms): 12 s on 4 vCPUs (Intel Xeon).", "r²SCAN single point, 2 runs (40 atoms, 20 k-points, spin-polarised): 85 s to 2.5 min each on 16 vCPUs.", "r²SCAN single point (40 atoms, 12 k-points): 77 s on 4 vCPUs (AMD EPYC).", "r²SCAN relaxation, 4 runs (40 atoms): from 2.5 min (72 k-points, 2 steps) to 5.5 min (20 k-points, 10 steps) on 16 vCPUs, summing to 16 min.", "r²SCAN single point with band energies, 2 runs (40 atoms, 20 k-points): 71 s (bands at 10 k-points) and 2.2 min (bands at 44 k-points) on 16 vCPUs (Intel Xeon).", "r²SCAN+SOC single point with band energies (40 atoms, 12 k-points, bands at 12 k-points): 6.6 min on 16 vCPUs (AMD EPYC).", "Together these used 8.1 vCPU-hours."]}}